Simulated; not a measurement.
{"formula": "AlN", "space_group": "F-43m", "property": "point defect", "of": {"defect": "N on Al's site"}, "method": {"name": "DD-RSH-CAM supercell at one k-point, with the atoms held where r²SCAN left them after a search in PBEsol, and corrected for its size", "program": "VASP 6.6.1, with our DFT code for the band gap and the permittivities, and pydefect 0.10.1 for the correction", "known_error": "This sort of defect wasn't checked systematically, but donors' levels deeper than 0.1 eV were 0.4 eV from measured ones on average, and anion vacancies' 0.2 eV."}, "notes": ["Only the nearest neighbours are listed, so longer bonds may be left out.", "The remaining notes are on the crystal's structure and ground state.", "The gap in r²SCAN is typically 20 to 30% too narrow, by our tests."], "caution": "Some of these results are doubtful; see the notes after them.", "structure": {"cell": {"a": 4.37}, "sites": [["Al", "4a", 0, 0, 0], ["N", "4c", 0.25, 0.25, 0.25]], "relaxed_in": "r²SCAN", "starting_structure": "a calculated one from the Materials Cloud three-dimensional crystals database, as copied in the data set Massive Atomic Diversity"}, "values": {"host_band_gap_eV": 5.57, "stable_charges": null, "transition_levels": [{"charges": "+2/+1", "above_valence_band_eV": 2.03, "below_conduction_band_eV": 3.53}, {"charges": "+1/0", "above_valence_band_eV": 2.97, "below_conduction_band_eV": 2.6}, {"charges": "0/-1", "above_valence_band_eV": 3.66, "below_conduction_band_eV": 1.91}, {"charges": "-1/-2", "above_valence_band_eV": 5.3, "below_conduction_band_eV": 0.27}]}, "ground_state": {"method": "r²SCAN", "program": "our DFT code", "energy_above_hull_meV_per_atom": 24, "magnetic_order": "none"}, "notes_on_the_results": {"notes": ["Charges from +2 to −2 were calculated, in a supercell of 72 atoms whose images lie 9.8 Å apart. There, at one mean-value k-point, away from Γ, VASP relaxed 16 defect structures with PBEsol, and then, with r²SCAN, the best at each charge that the defect held. A relaxation stops, often at its first step in the second functional, once it is predicted to gain under 4 meV more in the first or 8 meV in the second, and that gain is counted. One that runs out of steps may have up to 50 meV left. The size correction (after Kumagai and Oba) uses a static permittivity of 8.0.", "VASP then ran DD-RSH-CAM on five of the defect's structures and on the perfect cell, with the atoms held. Those are the states that were stable in r²SCAN or might become so, and the hybrid hasn't tested any other charge. The valence-band top is the perfect cell's highest level, moved by r²SCAN's step from its k-point to the true top, and the gap of 5.6 eV is DD-RSH-CAM's by our DFT code. DD-RSH-CAM's share of exact exchange falls from 100% at short range to 24% at long range, which is the inverse of the crystal's electronic permittivity, and is half way between at 0.3 Å.", "The study in r²SCAN has these doubts. A separate search, for the crystal's doping limits, found this defect lower, with a formation energy at the valence-band top of 4.99 eV at a charge of +3. So which charges are stable isn't settled, nor is any level or energy that this undercuts. The hybrid ran only on its structures, so a level beside a charge of +3 isn't settled here either.", "As the Fermi level rises through the gap, the defect's charge seems to go from +2 to +1, then 0, then −1, then −2. (+2/+1) lies 2.03 eV above the valence-band top and 3.53 eV below the conduction-band bottom. (+1/0) lies 2.97 eV above the valence-band top and 2.60 eV below the conduction-band bottom. (0/−1) lies 3.66 eV above the valence-band top and 1.91 eV below the conduction-band bottom. (−1/−2) lies 5.30 eV above the valence-band top and 0.27 eV below the conduction-band bottom.", "Counting from the valence-band top, the study from r²SCAN's energies, in HSE06's gap of 4.6 eV, has (+2/+1) at 1.43 eV; (+1/0) at 2.40 eV; (0/−1) at 3.08 eV; (−1/−2) at 4.51 eV. That puts (+2/+1) 3.12 eV, (+1/0) 2.15 eV, (0/−1) 1.48 eV and (−1/−2) 0.04 eV below HSE06's conduction-band bottom.", "At a charge of +2, it has 4 N at 1.55 to 1.58 Å, where Al had 4 N at 1.89 Å. At a charge of +1, with one unpaired electron and 87% of the atoms' spin on two N, it has 3 N at 1.51 Å, where Al had 4 N at 1.89 Å (of which 1 N is now 2.39 Å away), and lies 0.3 Å off the site. At a charge of 0, it has 3 N at 1.56 Å, where Al had 4 N at 1.89 Å (of which 1 N is now 3.01 Å away), and lies 0.9 Å off the site. At a charge of −1, with one unpaired electron and 65% of the atoms' spin on one N, it has 2 N at 1.51 Å, where Al had 4 N at 1.89 Å (of which 2 N are now 2.38 to 3.07 Å away), and lies 1.0 Å off the site. At a charge of −2, it has 2 N at 1.66 to 1.82 Å, where Al had 4 N at 1.89 Å (of which 2 N are now 2.33 to 2.91 Å away), and lies 0.8 Å off the site.", "At a charge of −1, DD-RSH-CAM leaves a force of 0.8 eV/Å, net of any in the perfect cell, on an atom, so that state might gain up to some tenths of an eV by relaxing.", "That near the conduction-band bottom, and at so high a charge, (−1/−2) may not lie in the gap at all, given the error of the correction for the cell's size.", "The remaining notes are on the crystal's structure and ground state.", "The crystal lies 24 meV per atom above another structure of this formula, a measured one (COD 9008860) in space group P6_3mc."]}, "run_times": {"this_property": ["Our DFT code, r²SCAN DFPT permittivity and Born charges with their ground state (2 atoms, 432 k-points, further k-points of its own for the field's response): 3 s on 4 vCPUs (AMD EPYC).", "Our DFT code, RPA@r²SCAN dielectric matrix at one q-point with its ground state (2 atoms, 16 k-points, 187 empty bands, 150 eV screening cutoff): 2 s on 4 vCPUs (AMD EPYC).", "Our DFT code, DD-RSH-CAM single point (2 atoms, 6×6×6 k-mesh): 3 s on 16 vCPUs (AMD EPYC).", "Our DFT code, DD-RSH-CAM's screened stand-in single point with band energies (2 atoms, 6×6×6 k-mesh, bands at 1 k-point): 7 s on 16 vCPUs (AMD EPYC).", "Our DFT code, r²SCAN single point (2 atoms, 432 k-points): 3 s on 4 vCPUs (Intel Xeon).", "Our DFT code, HSE06 single point with band energies (2 atoms, 6×6×6 k-mesh, bands at 1 k-point): 2 s on 16 vCPUs (Intel Xeon).", "Our DFT code, r²SCAN single point with band energies (2 atoms, 10×10×10 k-mesh, bands at 4 k-points): 6 s on 4 vCPUs (Intel Xeon).", "Our DFT code, r²SCAN DFPT Γ-point phonons, permittivity and Born charges with their ground state (2 atoms, 432 k-points, further k-points of its own for the field's response): 6 s on 4 vCPUs (Intel Xeon).", "pydefect, finite-size charge corrections, 20 runs: 2 to 3 s each on 4 vCPUs, summing to 52 s.", "Its runs, timed or not, include those on the perfect crystal, and the semilocal search for the defect's structures."]}}